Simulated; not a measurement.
{"formula": "Cs3KBr4", "space_group": "Cmmm", "property": "refractive index and optical absorption", "method": {"name": "r²SCAN+rVV10 by independent particles, moved to HSE06's gap, without excitons, local fields, phonons or spin–orbit coupling", "program": "dft", "known_error": "In our tests on 54 crystals with direct gaps over 1.2 eV, it missed the refractive index measured below the gap by 3% on average, while Abbe numbers were about a quarter too high, and absorption near the edge was often only half the measured."}, "notes": ["The onsets rest on HSE06's gap, which is too narrow in such halides, and leave out excitons, which lower a real edge and so take back part of that error. In our tests on five, that gap lay from 1.5 eV under the measured edge of absorption to 0.3 above it.", "The remaining notes are on the crystal's structure and ground state.", "The gap of a halide in r²SCAN+rVV10 is typically 25 to 35% too narrow, by our tests."], "caution": "Some of these results are doubtful; see the notes after them.", "values": {"refractive_index_at_long_wavelengths": 1.62, "electronic_permittivity": 2.62, "refractive_index_at_589_nm": 1.64, "birefringence_at_long_wavelengths": 0.001, "birefringence_at_589_nm": 0.002, "abbe_number": 38, "onset_of_direct_absorption_at_1_per_μm_eV": 5.51, "onset_above_band_gap_eV": 0.03, "onset_of_direct_absorption_at_10_per_μm_eV": 6.16, "direct_absorption_at_589_nm_per_μm": 0, "efficiency_of_an_ideal_solar_cell_0.5_μm_thick_by_direct_absorption_percent": 0.0}, "structure": {"cell": {"a": 10.029, "b": 14.131, "c": 4.98}, "sites": [["Cs", "2a", 0, 0, 0], ["Cs", "4f", 0.25, 0.25, 0.5], ["K", "2b", 0.5, 0, 0], ["Br", "4h", 0.2682, 0, 0.5], ["Br", "4i", 0, 0.2603, 0]], "relaxed_in": "r²SCAN+rVV10", "starting_structure": "a calculated one from the Alexandria database"}, "ground_state": {"method": "r²SCAN+rVV10", "program": "dft", "energy_above_hull_meV_per_atom": 46, "magnetic_order": "none"}, "notes_on_the_results": {"notes": ["Every transition is moved up by 0.69 eV, which makes the least direct gap 5.48 eV, as in HSE06. That is also its band gap.", "The transition across r²SCAN+rVV10's least direct gap, at Γ, is allowed: its Kane energy 2|p|²/m is 4.85 eV, as a mean over polarisations (4.6 along a, 5.6 along b and 4.4 along c). That is summed over the 3 transitions within about 0.03 eV of the lowest.", "The polarisations' onsets lie close together: their spread, from where one reaches 1 per μm to where all do, is 0.01 eV.", "Up to 12 eV, the mean ε₂, smoothed by 0.1 eV, has peaks of 3.3 at 8.1 eV and 4.0 at 9.5 eV.", "Spin–orbit coupling, which is left out, narrows the least direct gap by 0.19 eV, and may move the onsets by as much."]}, "run_times": {"this_property": ["HSE06 single point (8 atoms, 16 k-points): 9 s on 16 vCPUs (Intel Xeon).", "r²SCAN+rVV10 single point with independent-particle optics (8 atoms, 54 k-points, 91 bands, k·p interpolation between the k-points): 56 s on 4 vCPUs (Intel Xeon).", "r²SCAN+rVV10 single point with independent-particle optics (8 atoms, 54 k-points, 1 k-point for the optics, 31 empty bands): 29 s on 4 vCPUs (Intel Xeon).", "Together these used 8.1 vCPU-minutes."]}}